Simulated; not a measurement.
{"formula": "BaGaSnH", "space_group": "P3m1", "property": "point defect", "of": {"defect": "B on Sn's site"}, "method": {"name": "r²SCAN supercell at one k-point, searched from several starting structures in PBEsol, corrected for its size, and set against HSE06's band edges", "program": "VASP 6.6.1, with our DFT code for the band edges and the permittivity, and pydefect 0.10.1 for the correction", "known_error": "Twenty-four acceptors' levels were 0.26 eV from measured ones on average, and mostly too deep; formation energies were 0.5 eV off for Schottky and Frenkel pairs, nearly all in halides, and a like calculation of neutral oxygen vacancies was 0.8 eV off."}, "notes": ["Only the nearest neighbours are listed, so longer bonds may be left out.", "The remaining notes are on the crystal's structure and ground state.", "With spin–orbit coupling a gap in r²SCAN is usually too narrow, so it needn't be nearer the real one than the gap without."], "caution": "Some of these results are doubtful; see the notes after them.", "values": {"host_band_gap_eV": 0.82, "stable_charges": [0, -1], "transition_levels": [{"charges": "0/-1", "above_valence_band_eV": 0.23, "below_conduction_band_eV": 0.59}], "formation_energy_with_fermi_level_at_valence_band_top_eV": {"+1": 3.19, "0": 2.6, "-1": 2.83}, "formation_energy_with_fermi_level_in_mid_gap_eV": 2.42, "growth_for_these_energies": {"chemical_potentials_from_elements_at_0_K_eV": {"B": -0.38, "Sn": -0.46}, "in_equilibrium_with": ["solid BaB₆ from the Materials Project", "solid BaGa₄ from the Materials Project", "solid BaSn from the Materials Project", "solid BaGaSn (structure by analogy)"]}, "unpaired_electrons": {"0": 1, "-1": 0}, "capture_of_a_carrier": {"charge_before": 0, "captures": "electron", "zero_phonon_line_eV": 0.59, "relaxation_energy_eV": 0.24, "mean_phonon_energy_meV": 76, "huang_rhys_factor": null, "classical_barrier_to_nonradiative_capture_eV": 0.13, "emission_peak_if_radiative_eV": 0.35, "emission_width_at_300_K_eV": 0.33}}, "structure": {"cell": {"a": 4.561, "c": 5.387}, "sites": [["Ba", "1a", 0, 0, 0], ["Ga", "1b", "1/3", "2/3", 0.4172], ["Sn", "1c", "2/3", "1/3", 0.5419], ["H", "1b", "1/3", "2/3", 0.0985]], "relaxed_in": "r²SCAN", "starting_structure": "a calculated one from the Materials Project"}, "ground_state": {"method": "r²SCAN", "program": "our DFT code", "energy_above_hull_meV_per_atom": 0, "magnetic_order": "none"}, "notes_on_the_results": {"notes": ["Charges from +1 to −1 were calculated, in a supercell of 48 atoms whose images lie 10.6 Å apart. There, at one mean-value k-point, away from Γ, VASP relaxed ten defect structures with PBEsol, and then, with r²SCAN, the best at each charge that the defect held. A relaxation stops, often at its first step in the second functional, once it is predicted to gain under 4 meV more in the first or 8 meV in the second, and that gain is counted. One that runs out of steps may have up to 50 meV left. The size correction (after Kumagai and Oba) uses a static permittivity of 16 to 22 by axis. Across a direct gap of only 0.55 eV that permittivity may be too large, and so the correction too small.", "Aligned by the mean electrostatic potential, HSE06's valence-band top lies 0.12 eV below r²SCAN's, and its conduction-band bottom 0.20 eV above r²SCAN's, whose gap is 0.50 eV with the supercell's settings. These values leave out spin–orbit coupling, which narrows the ground state's gap by 0.13 eV. Unless it is said below, a deep level stays put while those edges move, so its depth changes by that edge's shift.", "At a charge of −1, it has 3 Ga at 2.18 to 2.22 Å and 3 Ba at 3.56 Å, where Sn had 3 Ga at 2.72 Å and 3 Ba at 3.61 Å. At a charge of 0, with one unpaired electron and 62% of the atoms' spin on one B, it has 3 Ga at 2.22 to 2.25 Å and 3 Ba at 3.77 Å, where Sn had 3 Ga at 2.72 Å and 3 Ba at 3.61 Å, and lies 0.3 Å off the site.", "At a charge of +1 it or the atoms near it can rearrange, but the best such structure that was found misses being stable by 0.60 eV where it comes nearest: it has 3 Ga at 2.12 to 2.23 Å and 2 Ba at 3.79 Å, where Sn had 3 Ga at 2.72 Å and 3 Ba at 3.61 Å (of which 1 Ba is now 3.85 Å away), and lies 0.3 Å off the site, and one H atom has moved 4.0 Å off its site, and two H have formed a bond of 0.80 Å.", "By these energies the crystal can't form from H₂ at 1000 K and 1 bar (−0.71 eV for H), so the growth that needs the least of that gas is taken, whether or not it is the best.", "At a charge of 0 the defect can capture an electron from the conduction-band bottom, which frees 0.59 eV. The atoms then move, by 2.3 amu^½ Å in mass-weighted distance, and give 0.24 eV to phonons, so the emission peaks at 0.35 eV. Of that relaxation, 0.05 eV is the correction for the cell's size, mostly for the ions' polarisation beyond it. The motion and its forces are only those within the cell. By the forces that set off that motion, the phonons' mean energy is 76 meV, and so the Huang–Rhys factor is 3.1. That makes the band 0.32 eV wide at half its height in the cold, and 0.33 eV at 300 K. The two states' parabolas cross 0.13 eV up, which is the classical barrier to capture without light. Any error in HSE06's gap passes into these energies. Stiff modes rule the phonons' mean energy, and far softer ones the atoms' motion, so that Huang–Rhys factor can't be trusted. In our tests in GaN, this method's emission peaks were 0.15 to 0.9 eV too low.", "The remaining notes are on the crystal's structure and ground state.", "At its size, the gap in r²SCAN is typically 20 to 40% too narrow, by our tests, and can be under half the real one."]}, "run_times": {"this_property": ["Our DFT code, r²SCAN single point (4 atoms, 5×5×5 k-mesh): 6 s on 4 vCPUs (Intel Xeon).", "Our DFT code, HSE06 single point (4 atoms, 144 k-points): 18 s on 16 vCPUs (Intel Xeon).", "Our DFT code, r²SCAN single point with band energies (4 atoms, 243 k-points, bands at 4 k-points): 8 s on 4 vCPUs (Intel Xeon).", "Our DFT code, r²SCAN DFPT Γ-point phonons, permittivity and Born charges with their ground state (4 atoms, 448 k-points, 1,183-point k-mesh for the density and further k-points of its own for the field's response): 34 s on 16 vCPUs (AMD EPYC).", "pydefect, finite-size charge corrections, 11 runs: 2 to 3 s each on 4 vCPUs (Intel Xeon), summing to 23 s.", "Its runs, timed or not, include those on the perfect crystal, and any on an element, but not those behind its hull of competing phases."]}}